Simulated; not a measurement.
{"formula": "CaIrPN", "space_group": "P4/nmm", "property": "relaxed structure and formation energy", "method": {"name": "r²SCAN", "program": "our DFT code", "known_error": "On compounds other than oxides and halides in our tests, it missed measured formation enthalpies by 0.06 eV per atom and volumes by 1.6% on average. Its competing phases and elements may have used any of our builds. Put on one zero, their energies agreed within 0.13 meV per atom in nine of ten, but about one magnetic run in fifty ended in another state."}, "notes": ["A learned potential took the relaxation's first steps, and DFT finished it. No distortion of lower symmetry was looked for, except any that an order of spins or orbitals brings, so the crystal may be unstable against one.", "The values with spin–orbit coupling rest on a further run, with no atom moved. All the others leave it out. In our tests on six compounds, our DFT code and VASP differed by 0.01 eV per atom on average in the coupling's effect on the formation energy.", "The hull is built from a list of measured and predicted phases of these elements, in the same method. Most of those were relaxed by a learned potential and then loosely by DFT, which in a few left the potential's cell as it was.", "In our tests the cohesive energies of 22 transition metals missed by 0.4 eV per atom on average, and a compound carries its elements' errors in proportion.", "The states at the Fermi level are averaged over about 0.1 eV.", "The formation energy is relative to fcc Ca, fcc Ir, black P (measured enthalpies usually start from red P or else from white P, which lies higher) and N₂ molecules.", "Our list of phases has no other structure of this formula, so none was compared."], "structure": {"origin_choice": 2, "cell": {"a": 3.878, "c": 8.049}, "sites": [["Ca", "2c", 0.25, 0.25, 0.3486], ["Ir", "2a", 0.75, 0.25, 0], ["P", "2c", 0.25, 0.25, 0.8375], ["N", "2c", 0.25, 0.25, 0.6374]], "relaxed_in": "r²SCAN", "before_relaxation": {"source": "a guess, made by putting other elements into another crystal's structure, and relaxing or resizing it with learned potentials", "space_group": "P4/nmm", "origin_choice": 2, "cell": {"a": 3.859, "c": 8.06}, "sites": [["Ca", "2c", 0.25, 0.25, 0.3492], ["Ir", "2a", 0.75, 0.25, 0], ["P", "2c", 0.25, 0.25, 0.8365], ["N", "2c", 0.25, 0.25, 0.637]]}}, "values": {"formation_energy_eV_per_atom": -1.153, "energy_above_hull_meV_per_atom": 0, "cohesive_energy_eV_per_atom": 5.5, "band_gap_eV": 0.0, "states_at_fermi_level_per_eV_per_atom": 0.15, "unenhanced_sommerfeld_coefficient_mJ_per_K2_per_mol_of_atoms": 0.36, "density_g_per_cm3": 7.61, "volume_Å3_per_atom": 15.13, "magnetic_order": "none", "formation_energy_with_spin_orbit_eV_per_atom": -1.139, "band_gap_with_spin_orbit_eV": 0.0, "states_at_fermi_level_with_spin_orbit_per_eV_per_atom": 0.16, "dimensions_of_bonding": 3, "is_polar": false, "nearest_neighbours_Å": {"P–N": 1.61, "Ca–N": 2.32, "Ir–P": 2.34}, "neighbours": {"Ca": "5 N (1 at 2.32 and 4 at 2.74 Å)", "Ir": "4 P at 2.34 Å and 4 Ir at 2.74 Å [IrP₄ tetrahedron]", "P": "1 N at 1.61 Å and 4 Ir at 2.34 Å", "N": "1 P at 1.61 Å and 5 Ca (1 at 2.32 and 4 at 2.74 Å)"}, "shortest_distances_of_other_pairs_Å": {"Ca–Ir": 3.41, "Ca–Ca": 3.67}, "lowest_mixture_of_other_formulas": [{"formula": "Ca2PN3", "space_group": "Cmce", "share_of_atoms": 0.5, "formation_energy_eV_per_atom": -1.33, "structure_is_from": "the Materials Project"}, {"formula": "Ca4Ir8P7", "space_group": "P2_1/m", "share_of_atoms": 0.244, "formation_energy_eV_per_atom": -1.003, "structure_is_from": "the Materials Project"}, {"formula": "Ca5Ir19P12", "space_group": "P-62m", "share_of_atoms": 0.231, "formation_energy_eV_per_atom": -0.801, "structure_is_from": "the Materials Project"}, {"formula": "Ir", "share_of_atoms": 0.026}], "energy_above_that_mixture_meV_per_atom": -58}, "notes_on_the_results": {"notes": ["Through its 5 N, Ca shares edges with 8 Ca, and corners with 4 Ca (Ca–N–Ca 175°). That count leaves out Ir and P.", "The relaxed crystal is itself among the listed phases, one built by analogy with a form of CaNiPN.", "No moments survive from a start with parallel spins.", "Its electrons could fill whole bands, but these overlap the next by at least 1.78 eV."]}, "run_times": {"relaxation_and_ground_state": ["The learned potential PET-MAD, first guess at the structure, which DFT may not use (8 atoms): 19 s on 4 vCPUs (Intel Xeon).", "Our DFT code, r²SCAN single point, 4 runs (8 atoms): from 9 s (294 k-points, light settings) to 14 s (726 k-points) on 4 vCPUs (AMD EPYC), summing to 44 s.", "Our DFT code, r²SCAN relaxation (8 atoms, 294 k-points, 7 steps): 16 s on 4 vCPUs (AMD EPYC).", "Our DFT code, r²SCAN single point with band energies (8 atoms, 384 k-points, bands at 186 k-points): 17 s on 4 vCPUs (AMD EPYC).", "Our DFT code, r²SCAN single point with density of states (8 atoms, 144 k-points, 1,152-point k-mesh for the density of states): 16 s on 4 vCPUs (AMD EPYC).", "Our DFT code, r²SCAN+SOC single point with density of states (8 atoms, 144 k-points, 1,152-point k-mesh for the density of states): 19 s on 16 vCPUs (AMD EPYC).", "Together these used 13 vCPU-minutes."]}}